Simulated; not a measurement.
{"formula": "Cs2NaCoH6", "space_group": "P-3m1", "property": "Bader charges", "method": {"name": "r²SCAN, with Bader's analysis of the density", "program": "our DFT code", "known_error": "In our tests on over 100 crystals, our DFT code's and VASP's mean charges of an element differed by 0.01 e in the median, and by about 0.3 e at most, in perchlorates, where our DFT code's match a calculation with all the electrons."}, "notes": ["A Bader charge is not an oxidation state: in a salt it's usually smaller, and in an alloy it also counts how the atoms share the space.", "Our own script averages the atoms' charges, and gives any maximum of the density on a bond between two like atoms of a non-metal or metalloid to those atoms.", "The remaining notes are on the crystal's structure and ground state.", "The gap in r²SCAN is typically 20 to 30% too narrow, by our tests."], "structure": {"cell": {"a": 6.202, "c": 5.398}, "sites": [["Cs", "2d", "1/3", "2/3", 0.2899], ["Na", "1a", 0, 0, 0], ["Co", "1b", 0, 0, 0.5], ["H", "6i", 0.121, 0.879, 0.6622]], "relaxed_in": "r²SCAN", "starting_structure": "a calculated one from the Alexandria database"}, "values": {"mean_charges_e": {"Cs": 0.8, "Na": 0.82, "Co": 0.46, "H": -0.48}, "mean_basin_volumes_Å3": {"Cs": 42.0, "Na": 10.2, "Co": 11.5, "H": 12.1}}, "ground_state": {"method": "r²SCAN", "program": "our DFT code", "energy_above_hull_meV_per_atom": 0, "magnetic_order": "none"}, "run_times": {"this_property": ["Our DFT code, r²SCAN single point with Bader charges (10 atoms, 243 k-points): 12 s on 4 vCPUs (Intel Xeon)."]}}